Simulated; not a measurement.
{"formula": "Rb2ZrCl6", "space_group": "Fm-3m", "property": "surface energy and band edges", "of": {"face": "(3 3 1)", "termination": "2 Cl (out of RbCl3), with RbCl (out of RbCl3) at 1.13 Å and Zr at 1.70 Å beneath it as cut"}, "method": {"name": "r²SCAN+rVV10 on a slab, with HSE06 for the band edges that are marked so", "program": "dft", "known_error": "In our tests on ten faces, ionisation energies were on average 0.4 eV off in HSE06 and 0.8 in r²SCAN, and up to 1.1 and 1.7 too low (MgO), and seven faces' affinities 0.3 and 0.4 eV off on average, and up to 0.9 and 1.2; the surface energy is untested."}, "notes": ["The band edges are the crystal's own, and leave out the face's states in the gap.", "The cut isn't flat, but goes round some atoms.", "The cut breaks 16.3 Rb–Cl (3.55 Å) bonds per nm², for the two new faces together.", "The slab is bare and stoichiometric. A learned potential (PET-OMat) chose its cut and starting positions, from which r²SCAN+rVV10 relaxed it, with its middle held. A reconstruction may have been missed.", "The remaining notes are on the crystal's structure and ground state.", "The gap of a halide in r²SCAN+rVV10 is typically 25 to 35% too narrow, by our tests."], "structure": {"cell": {"a": 10.053}, "sites": [["Rb", "8c", 0.25, 0.25, 0.25], ["Zr", "4a", 0, 0, 0], ["Cl", "24e", 0.2454, 0, 0]], "relaxed_in": "r²SCAN+rVV10", "starting_structure": "a measured one from the Crystallography Open Database", "slab": {"atoms": 72, "thickness_A": 18.5, "surface_cell": {"a": 7.11, "b": 15.89, "gamma": 77.1}}}, "values": {"surface_energy_J_per_m2": 0.18, "ionisation_energy_eV": 7.54, "electron_affinity_eV": 3.6, "ionisation_energy_hse06_eV": 8.12, "electron_affinity_hse06_eV": 3.28, "gap_at_face_eV": 3.84, "filled_surface_states_above_valence_top_eV": 0.1, "tensile_surface_stress_averaged_over_directions_N_per_m": 0.0, "outer_atoms_move_out_from_slab_middle_A": {"Cl": -0.03}}, "ground_state": {"method": "r²SCAN+rVV10", "program": "dft", "energy_above_hull_meV_per_atom": 0, "magnetic_order": "none"}, "run_times": {"this_property": ["The learned potential PET-OMat, first guess at the structure, which DFT may not use (9 atoms): 10 s on 4 vCPUs (AMD EPYC).", "The learned potential PET-OMat, screening and relaxations of candidate slabs, 3 runs (at most 128 atoms): from 80 s (1 face) to 5.0 min (7 faces) on 16 vCPUs (AMD EPYC), summing to 8.7 min.", "r²SCAN+rVV10 relaxation in a fixed cell, 6 runs (cell with vacuum): from 15 s (27 atoms, 9 k-points, 6 steps) to 50 s (72 atoms, 9 k-points, 4 steps) on 16 vCPUs (AMD EPYC), summing to 2.5 min.", "r²SCAN+rVV10 single point, 8 runs: from 8 s (9 atoms, 45 k-points) to 27 s (27 atoms, 9 k-points, cell with vacuum) on 4 vCPUs (AMD EPYC), summing to 2.5 min.", "r²SCAN+rVV10 single point, 4 runs (cell with vacuum): from 13 s (45 atoms, 6 k-points) to 36 s (72 atoms, 9 k-points) on 16 vCPUs (AMD EPYC), summing to 91 s.", "r²SCAN+rVV10 single point with band energies, 3 runs (cell with vacuum): from 17 s (36 atoms, 9 k-points, bands at 7 k-points) to 80 s (72 atoms, 9 k-points, bands at 15 k-points) on 16 vCPUs (AMD EPYC), summing to 2.0 min.", "r²SCAN+rVV10 single point with band energies (9 atoms, 3×3×3 k-mesh, bands at 1 k-point): 6 s on 4 vCPUs (AMD EPYC).", "HSE06 single point, 4 runs: from 7 s (9 atoms, 3×3×3 k-mesh) to 60 s (45 atoms, 2 k-points, cell with vacuum) on 16 vCPUs (AMD EPYC), summing to 2.0 min.", "Together these used 4.6 vCPU-hours.", "These runs were for 3 cuts of its faces together."]}}